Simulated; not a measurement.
{"series": "Selective deposition: a molecule's loss from a layer of EtSH [ethanethiol] on each surface, by H₂ [hydrogen]", "what_changes": "the surface", "about": "These values are gathered from the members' own records, and the series may have further members that aren't given here. A pair of members is compared in the methods that have both. The methods disagree on it if two put it in opposite orders, each by more than any stated margin, and it's otherwise too close to tell if one is within that margin. Signs are counted likewise. A percentage is null where the mean size is within the margin. Agreement between methods doesn't show that they're right.", "quantities": [{"quantity": "the energy of the fastest reaction's top, from the reactants, in eV", "methods_and_checks": ["Each member is the first loss from one small, full layer, of a molecule from its better-held half (or of the nearest pairs, for a disulfide). A molecule's going back as it came is left out of the losses by heat. Which sorts were searched depends on what lies near those molecules, such as a proton of the face's, so a difference between members may be their packings' doing. A lower path, or another reaction altogether, may exist. Plane-wave PAW DFT on slabs in the DFT code. Learned potentials proposed the structures, r²SCAN+rVV10 converged them, and any other method is a single point on those. Energies have no zero-point terms. The fastest of the searched reactions is taken for each member, by transition-state theory at 250 °C and 10 Pa, so its sort can change along the series. No rate can exceed the gas's collisions with a site. A star marks what is bound to the surface, and an amorphous face is one small patch, whose sites may not be typical. A product can fall back until its by-product leaves, or until a further step uses it up, which is assumed to take a second. An H atom that splits off an arriving molecule on a metal is assumed not to return. This method's transition states missed our check against measurements: r²SCAN+rVV10 put 18 of 19, mostly of small molecules on silicon and metals, lower against the gas than experiments do, and was off by 0.38 eV on average (76% of their mean size, or 3.7 decades in a rate at 250 °C), and rev-vdW-DF2 by 0.30 eV (59%). A second check judged r²SCAN+rVV10's mean errors by pass marks that we fixed beforehand. Its measurements are mostly of small molecules, and its desorptions mostly of weakly bound ones, near 200 K. The 55 free-energy barriers to desorption from metals were 22% off, mostly too high, which passes, but is no better than guessing one value for all (rev-vdW-DF2 was 30% off, mostly too low, and misses). Without Au and Ag r²SCAN+rVV10's error is 32%, which would miss. The 31 on bare oxides and graphite were 18% off, which passes (rev-vdW-DF2 was 29% off, and misses). The 20 prefactors of desorption were 1.5 decades off, mostly too high, which only just passes, but is no better than guessing one value for all. The 16 free-energy barriers to a first reaction on metals were 26% off, mostly too low, which misses (rev-vdW-DF2 was 26% off, mostly too low, and misses). The 14 free-energy barriers to a layer's decomposition on metals were 51% off, mostly too high, which misses, and is no better than guessing one value for all (rev-vdW-DF2 was 50% off, and misses). The worst was four times too high, in a perfect layer that left its fragments no free site, and 3 more layers gave no value. The 10 chances that a precursor reacts at a collision were 4.2 decades off, too high in 8, which misses, and is no better than guessing one value for all (rev-vdW-DF2 was 4.0 decades off, too high in 8, and misses). About half of those references are our estimates from the dose that saturates a face, whereas the calculation is for its best site. The 12 chances that H₂ or CH₄ reacts at a collision with a metal were 1.6 decades off, too high in 12, which passes (rev-vdW-DF2 was 1.0 decades off, too high in 10, and passes). The 43 full layers' densities were 27% off, which misses. On metals the outcome was right for 42 of 43 molecules that react on heating, and 18 of 27 that leave whole, which misses. Another 5 of its slowest cases hadn't ended. No rate was checked for a precursor of Mo, Ru or Hf, on a native oxide, or for any precursor on a layer. These are calculated steps on ideal slabs, and no forecast of whether or where a film grows, even where the methods agree. A rule that we built on such steps called 22 of 50 published cases of selective deposition rightly (44%), where always saying “no selectivity” gets 25."], "members": [{"member": "amorphous Al₂O₃ with 7.2 OH per nm²", "note": "C₂H₅S* + H₂ → EtSH + H*. Its top is the highest structure on the lowest way through all that DFT's search calculated, and may be no true saddle. Some states of C₂H₅S* + H₂ → EtSH + H* were found at another of the layer's molecules than its first path, so the atoms that are listed for those may be a bystander's.", "r²SCAN+rVV10": 1.4, "rev-vdW-DF2": 1.44, "optB88-vdW": 1.48, "HSE06-D3(BJ)": 1.43, "ωB97M-V": 1.63}, {"member": "bare Cu(111)", "note": "C₂H₅S* + H₂ → EtSH + H*. A stretch of its way has no located saddle, and a higher one may lie there. In r²SCAN+rVV10 its products lie 0.21 eV above that top, which can matter more to its rate. Its cell is the wider one. ", "r²SCAN+rVV10": 0.98, "rev-vdW-DF2": 1.0, "optB88-vdW": 1.04}, {"member": "bare Mo(110)", "note": "C₂H₅S* + H₂ → EtSH + H*. Its top has no imaginary vibration among the atoms that were moved, so it's very flat, or needs more of the face to move. Where a top has no imaginary vibration, its softest one is taken as the reaction's. In r²SCAN+rVV10 its products lie 0.82 eV above that top, which can matter more to its rate. Its cell is the wider one. The layer is crowded, in that its weakest molecule gains 0.7 eV less than a lone one in r²SCAN+rVV10. Any one molecule's loss can relieve that, so a fast loss may only thin the layer.", "r²SCAN+rVV10": 0.76, "rev-vdW-DF2": 0.78, "optB88-vdW": 0.87}, {"member": "bare Ru(0001)", "note": "C₂H₅S* + H₂ → EtSH + H*. Its cell is the wider one. The layer is crowded, in that its weakest molecule gains 1.5 eV less than a lone one in r²SCAN+rVV10. Any one molecule's loss can relieve that, so a fast loss may only thin the layer.", "r²SCAN+rVV10": 0.74, "rev-vdW-DF2": 0.79, "optB88-vdW": 0.79}, {"member": "bare TiN(100)", "note": "C₂H₅S* + H₂ → EtSH + H*. Its top is no saddle, but a structure on the way that stands in for one, so it's rough. An estimate of a top's vibrations is raised by 0.07 eV at 500 K, which is the median excess of the calculated ones in like losses. In r²SCAN+rVV10 its products lie 0.87 eV above that top, which can matter more to its rate. Its cell is the wider one. The layer is crowded, in that its weakest molecule gains 0.3 eV less than a lone one in r²SCAN+rVV10. Any one molecule's loss can relieve that, so a fast loss may only thin the layer.", "r²SCAN+rVV10": 0.75, "rev-vdW-DF2": 0.86, "optB88-vdW": 0.84}], "agreement": {"margin": 0.03, "all methods": {"on_each_member's_sign": {"agree": 5, "disagree": 0}, "on_each_pair's_order": {"agree": 7, "disagree": 0, "too_close_to_tell": 3}}, "rev-vdW-DF2 against r²SCAN+rVV10": {"on_each_member's_sign": {"agree": 5, "disagree": 0}, "on_each_pair's_order": {"agree": 7, "disagree": 0, "too_close_to_tell": 3}, "mean_difference": 0.048, "mean_absolute_difference_as_percent_of_the_mean_size": 5.2, "mean_absolute_difference_in_changes_between_members_as_percent_of_their_mean_size": 13.5}, "optB88-vdW against r²SCAN+rVV10": {"on_each_member's_sign": {"agree": 5, "disagree": 0}, "on_each_pair's_order": {"agree": 7, "disagree": 0, "too_close_to_tell": 3}, "mean_difference": 0.078, "mean_absolute_difference_as_percent_of_the_mean_size": 8.4, "mean_absolute_difference_in_changes_between_members_as_percent_of_their_mean_size": 9.7}}}, {"quantity": "the fastest reaction's barrier from the bound molecule, in eV", "methods_and_checks": ["Each member is the first loss from one small, full layer, of a molecule from its better-held half (or of the nearest pairs, for a disulfide). A molecule's going back as it came is left out of the losses by heat. Which sorts were searched depends on what lies near those molecules, such as a proton of the face's, so a difference between members may be their packings' doing. A lower path, or another reaction altogether, may exist. Plane-wave PAW DFT on slabs in the DFT code. Learned potentials proposed the structures, r²SCAN+rVV10 converged them, and any other method is a single point on those. Energies have no zero-point terms. The fastest of the searched reactions is taken for each member, by transition-state theory at 250 °C and 10 Pa, so its sort can change along the series. No rate can exceed the gas's collisions with a site. A star marks what is bound to the surface, and an amorphous face is one small patch, whose sites may not be typical. A product can fall back until its by-product leaves, or until a further step uses it up, which is assumed to take a second. An H atom that splits off an arriving molecule on a metal is assumed not to return. This method's transition states missed our check against measurements: r²SCAN+rVV10 put 18 of 19, mostly of small molecules on silicon and metals, lower against the gas than experiments do, and was off by 0.38 eV on average (76% of their mean size, or 3.7 decades in a rate at 250 °C), and rev-vdW-DF2 by 0.30 eV (59%). A second check judged r²SCAN+rVV10's mean errors by pass marks that we fixed beforehand. Its measurements are mostly of small molecules, and its desorptions mostly of weakly bound ones, near 200 K. The 55 free-energy barriers to desorption from metals were 22% off, mostly too high, which passes, but is no better than guessing one value for all (rev-vdW-DF2 was 30% off, mostly too low, and misses). Without Au and Ag r²SCAN+rVV10's error is 32%, which would miss. The 31 on bare oxides and graphite were 18% off, which passes (rev-vdW-DF2 was 29% off, and misses). The 20 prefactors of desorption were 1.5 decades off, mostly too high, which only just passes, but is no better than guessing one value for all. The 16 free-energy barriers to a first reaction on metals were 26% off, mostly too low, which misses (rev-vdW-DF2 was 26% off, mostly too low, and misses). The 14 free-energy barriers to a layer's decomposition on metals were 51% off, mostly too high, which misses, and is no better than guessing one value for all (rev-vdW-DF2 was 50% off, and misses). The worst was four times too high, in a perfect layer that left its fragments no free site, and 3 more layers gave no value. The 10 chances that a precursor reacts at a collision were 4.2 decades off, too high in 8, which misses, and is no better than guessing one value for all (rev-vdW-DF2 was 4.0 decades off, too high in 8, and misses). About half of those references are our estimates from the dose that saturates a face, whereas the calculation is for its best site. The 12 chances that H₂ or CH₄ reacts at a collision with a metal were 1.6 decades off, too high in 12, which passes (rev-vdW-DF2 was 1.0 decades off, too high in 10, and passes). The 43 full layers' densities were 27% off, which misses. On metals the outcome was right for 42 of 43 molecules that react on heating, and 18 of 27 that leave whole, which misses. Another 5 of its slowest cases hadn't ended. No rate was checked for a precursor of Mo, Ru or Hf, on a native oxide, or for any precursor on a layer. These are calculated steps on ideal slabs, and no forecast of whether or where a film grows, even where the methods agree. A rule that we built on such steps called 22 of 50 published cases of selective deposition rightly (44%), where always saying “no selectivity” gets 25."], "members": [{"member": "amorphous Al₂O₃ with 7.2 OH per nm²", "note": "C₂H₅S* + H₂ → EtSH + H*. Its top is the highest structure on the lowest way through all that DFT's search calculated, and may be no true saddle. Some states of C₂H₅S* + H₂ → EtSH + H* were found at another of the layer's molecules than its first path, so the atoms that are listed for those may be a bystander's.", "r²SCAN+rVV10": 1.45, "rev-vdW-DF2": 1.48, "optB88-vdW": 1.56, "HSE06-D3(BJ)": 1.5, "ωB97M-V": 1.71}, {"member": "bare Cu(111)", "note": "C₂H₅S* + H₂ → EtSH + H*. A stretch of its way has no located saddle, and a higher one may lie there. In r²SCAN+rVV10 its products lie 0.21 eV above that top, which can matter more to its rate. Its cell is the wider one. ", "r²SCAN+rVV10": 1.01, "rev-vdW-DF2": 1.03, "optB88-vdW": 1.09}, {"member": "bare Ru(0001)", "note": "C₂H₅S* + H₂ → EtSH + H*. Its cell is the wider one. The layer is crowded, in that its weakest molecule gains 1.5 eV less than a lone one in r²SCAN+rVV10. Any one molecule's loss can relieve that, so a fast loss may only thin the layer.", "r²SCAN+rVV10": 0.78, "rev-vdW-DF2": 0.83, "optB88-vdW": 0.86}, {"member": "bare TiN(100)", "note": "C₂H₅S* + H₂ → EtSH + H*. Its top is no saddle, but a structure on the way that stands in for one, so it's rough. An estimate of a top's vibrations is raised by 0.07 eV at 500 K, which is the median excess of the calculated ones in like losses. In r²SCAN+rVV10 its products lie 0.87 eV above that top, which can matter more to its rate. Its cell is the wider one. The layer is crowded, in that its weakest molecule gains 0.3 eV less than a lone one in r²SCAN+rVV10. Any one molecule's loss can relieve that, so a fast loss may only thin the layer.", "r²SCAN+rVV10": 0.85, "rev-vdW-DF2": 0.87, "optB88-vdW": 0.88}], "agreement": {"margin": 0.03, "all methods": {"on_each_member's_sign": {"agree": 4, "disagree": 0}, "on_each_pair's_order": {"agree": 5, "disagree": 0, "too_close_to_tell": 1}}, "rev-vdW-DF2 against r²SCAN+rVV10": {"on_each_member's_sign": {"agree": 4, "disagree": 0}, "on_each_pair's_order": {"agree": 6, "disagree": 0}, "mean_difference": 0.03, "mean_absolute_difference_as_percent_of_the_mean_size": 2.9, "mean_absolute_difference_in_changes_between_members_as_percent_of_their_mean_size": 4.6}, "optB88-vdW against r²SCAN+rVV10": {"on_each_member's_sign": {"agree": 4, "disagree": 0}, "on_each_pair's_order": {"agree": 5, "disagree": 0, "too_close_to_tell": 1}, "mean_difference": 0.075, "mean_absolute_difference_as_percent_of_the_mean_size": 7.3, "mean_absolute_difference_in_changes_between_members_as_percent_of_their_mean_size": 11.1}}}, {"quantity": "the fastest reaction's effective free-energy barrier G at 250 °C and 10 Pa, in eV, such that its rate for a site is (kT/h) exp(−G/kT)", "methods_and_checks": ["Each member is the first loss from one small, full layer, of a molecule from its better-held half (or of the nearest pairs, for a disulfide). A molecule's going back as it came is left out of the losses by heat. Which sorts were searched depends on what lies near those molecules, such as a proton of the face's, so a difference between members may be their packings' doing. A lower path, or another reaction altogether, may exist. Plane-wave PAW DFT on slabs in the DFT code. Learned potentials proposed the structures, r²SCAN+rVV10 converged them, and any other method is a single point on those. Energies have no zero-point terms. The fastest of the searched reactions is taken for each member, by transition-state theory at 250 °C and 10 Pa, so its sort can change along the series. No rate can exceed the gas's collisions with a site. A star marks what is bound to the surface, and an amorphous face is one small patch, whose sites may not be typical. A product can fall back until its by-product leaves, or until a further step uses it up, which is assumed to take a second. An H atom that splits off an arriving molecule on a metal is assumed not to return. This method's transition states missed our check against measurements: r²SCAN+rVV10 put 18 of 19, mostly of small molecules on silicon and metals, lower against the gas than experiments do, and was off by 0.38 eV on average (76% of their mean size, or 3.7 decades in a rate at 250 °C), and rev-vdW-DF2 by 0.30 eV (59%). A second check judged r²SCAN+rVV10's mean errors by pass marks that we fixed beforehand. Its measurements are mostly of small molecules, and its desorptions mostly of weakly bound ones, near 200 K. The 55 free-energy barriers to desorption from metals were 22% off, mostly too high, which passes, but is no better than guessing one value for all (rev-vdW-DF2 was 30% off, mostly too low, and misses). Without Au and Ag r²SCAN+rVV10's error is 32%, which would miss. The 31 on bare oxides and graphite were 18% off, which passes (rev-vdW-DF2 was 29% off, and misses). The 20 prefactors of desorption were 1.5 decades off, mostly too high, which only just passes, but is no better than guessing one value for all. The 16 free-energy barriers to a first reaction on metals were 26% off, mostly too low, which misses (rev-vdW-DF2 was 26% off, mostly too low, and misses). The 14 free-energy barriers to a layer's decomposition on metals were 51% off, mostly too high, which misses, and is no better than guessing one value for all (rev-vdW-DF2 was 50% off, and misses). The worst was four times too high, in a perfect layer that left its fragments no free site, and 3 more layers gave no value. The 10 chances that a precursor reacts at a collision were 4.2 decades off, too high in 8, which misses, and is no better than guessing one value for all (rev-vdW-DF2 was 4.0 decades off, too high in 8, and misses). About half of those references are our estimates from the dose that saturates a face, whereas the calculation is for its best site. The 12 chances that H₂ or CH₄ reacts at a collision with a metal were 1.6 decades off, too high in 12, which passes (rev-vdW-DF2 was 1.0 decades off, too high in 10, and passes). The 43 full layers' densities were 27% off, which misses. On metals the outcome was right for 42 of 43 molecules that react on heating, and 18 of 27 that leave whole, which misses. Another 5 of its slowest cases hadn't ended. No rate was checked for a precursor of Mo, Ru or Hf, on a native oxide, or for any precursor on a layer. These are calculated steps on ideal slabs, and no forecast of whether or where a film grows, even where the methods agree. A rule that we built on such steps called 22 of 50 published cases of selective deposition rightly (44%), where always saying “no selectivity” gets 25."], "members": [{"member": "amorphous Al₂O₃ with 7.2 OH per nm²", "note": "C₂H₅S* + H₂ → EtSH + H*. Its top is the highest structure on the lowest way through all that DFT's search calculated, and may be no true saddle. In r²SCAN+rVV10 that rate is 10^-11.5 s⁻¹. Some states of C₂H₅S* + H₂ → EtSH + H* were found at another of the layer's molecules than its first path, so the atoms that are listed for those may be a bystander's.", "r²SCAN+rVV10": 2.54, "rev-vdW-DF2": 2.58, "optB88-vdW": 2.63, "HSE06-D3(BJ)": 2.58, "ωB97M-V": 2.78}, {"member": "bare Cu(111)", "note": "C₂H₅S* + H₂ → EtSH + H*. A stretch of its way has no located saddle, and a higher one may lie there. In r²SCAN+rVV10 its products lie 0.21 eV above that top, which can matter more to its rate. In r²SCAN+rVV10 that rate is 10^-6.2 s⁻¹. Its cell is the wider one. ", "r²SCAN+rVV10": 2.0, "rev-vdW-DF2": 2.02, "optB88-vdW": 2.06}, {"member": "bare Mo(110)", "note": "C₂H₅S* + H₂ → EtSH + H*. Its top has no imaginary vibration among the atoms that were moved, so it's very flat, or needs more of the face to move. Where a top has no imaginary vibration, its softest one is taken as the reaction's. In r²SCAN+rVV10 its products lie 0.82 eV above that top, which can matter more to its rate. In r²SCAN+rVV10 that rate is 10^-7.6 s⁻¹. Its cell is the wider one. The layer is crowded, in that its weakest molecule gains 0.7 eV less than a lone one in r²SCAN+rVV10. Any one molecule's loss can relieve that, so a fast loss may only thin the layer.", "r²SCAN+rVV10": 2.14, "rev-vdW-DF2": 2.07, "optB88-vdW": 2.18}, {"member": "bare Ru(0001)", "note": "C₂H₅S* + H₂ → EtSH + H*. In r²SCAN+rVV10 that rate is 10^-4.1 s⁻¹. Its cell is the wider one. The layer is crowded, in that its weakest molecule gains 1.5 eV less than a lone one in r²SCAN+rVV10. Any one molecule's loss can relieve that, so a fast loss may only thin the layer.", "r²SCAN+rVV10": 1.78, "rev-vdW-DF2": 1.82, "optB88-vdW": 1.83}, {"member": "bare TiN(100)", "note": "C₂H₅S* + H₂ → EtSH + H*. Its top is no saddle, but a structure on the way that stands in for one, so it's rough. An estimate of a top's vibrations is raised by 0.07 eV at 500 K, which is the median excess of the calculated ones in like losses. In r²SCAN+rVV10 its products lie 0.87 eV above that top, which can matter more to its rate. In r²SCAN+rVV10 that rate is 10^-8.1 s⁻¹. Its cell is the wider one. The layer is crowded, in that its weakest molecule gains 0.3 eV less than a lone one in r²SCAN+rVV10. Any one molecule's loss can relieve that, so a fast loss may only thin the layer.", "r²SCAN+rVV10": 2.19, "rev-vdW-DF2": 2.18, "optB88-vdW": 2.28}], "agreement": {"margin": 0.05, "all methods": {"on_each_member's_sign": {"agree": 5, "disagree": 0}, "on_each_pair's_order": {"agree": 8, "disagree": 0, "too_close_to_tell": 2}}, "rev-vdW-DF2 against r²SCAN+rVV10": {"on_each_member's_sign": {"agree": 5, "disagree": 0}, "on_each_pair's_order": {"agree": 8, "disagree": 0, "too_close_to_tell": 2}, "mean_difference": 0.004, "mean_absolute_difference_as_percent_of_the_mean_size": 1.7, "mean_absolute_difference_in_changes_between_members_as_percent_of_their_mean_size": 15.8}, "optB88-vdW against r²SCAN+rVV10": {"on_each_member's_sign": {"agree": 5, "disagree": 0}, "on_each_pair's_order": {"agree": 9, "disagree": 0, "too_close_to_tell": 1}, "mean_difference": 0.066, "mean_absolute_difference_as_percent_of_the_mean_size": 3.1, "mean_absolute_difference_in_changes_between_members_as_percent_of_their_mean_size": 8.2}}}]}